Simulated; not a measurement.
{"series": "dissociative adsorption, as the site changes (reaction: AsH₃(g) → AsH₂* + H*; crystal: Ge; face: (001)-2×1; cover of the other sites: none; site's atoms: Ge and Sn)", "what_changes": "the site", "about": "These values are gathered from the members' own records, and the series may have further members that aren't given here. A pair of members is compared in the methods that have both. The methods disagree on it if two put it in opposite orders, each by more than any stated margin, and it's otherwise too close to tell if one is within that margin. Signs are counted likewise. A percentage is null where the mean size is within the margin. Agreement between methods doesn't show that they're right.", "quantities": [{"quantity": "the barrier from the lowest earlier minimum on the surface to the saddle, in eV", "methods_and_checks": ["Plane-wave PAW DFT on slabs in the DFT code, with no zero-point terms. A learned potential proposed the structures, r²SCAN+rVV10 converged them, and any other method is a single point on those. This sort of step missed our check against measurements. Against 3 measured activation energies of hydrides' and HCl's sticking on Si(001) and Ge(001), with zero-point terms added and the lowest of our mechanisms for each, r²SCAN+rVV10 was off by 0.33 eV on average (98% of their mean size), and too low in each. On the same structures the error was 0.26 eV (77%) in HSE06-D3(BJ), 0.21 eV (62%) in rev-vdW-DF2, 0.19 eV (57%) in RPBE. An apparent activation energy of sticking is only a rough measure of the saddle's energy from the gas. RPBE has no dispersion term, so can put a state that dispersion binds, as it does a large adsorbed molecule, far too high. The methods' agreement is therefore also counted without it."], "members": [{"member": "at neighbouring atoms of two dimers in one row (bare Ge and bare Sn)", "note": "Its own record lists a doubt. Its reaction energy is for the product in which AsH₂ goes to the Sn atom and H to the Ge atom, and its other values are for a path on which AsH₂ goes to the Ge atom and H to the Sn atom.", "r²SCAN+rVV10": 0.64, "HSE06-D3(BJ)": 0.76, "rev-vdW-DF2": 0.65, "RPBE": 0.67}, {"member": "at the two atoms of one dimer (bare Ge and bare Sn)", "note": "Its reaction energy is for the product in which AsH₂ goes to the Sn atom and H to the Ge atom, and its other values are for a path on which AsH₂ goes to the Ge atom and H to the Sn atom.", "r²SCAN+rVV10": 0.9, "HSE06-D3(BJ)": 1.04, "rev-vdW-DF2": 0.91, "RPBE": 0.89}], "agreement": {"margin": 0.03, "all methods but RPBE": {"on_each_member's_sign": {"agree": 2, "disagree": 0}, "on_each_pair's_order": {"agree": 1, "disagree": 0}}, "all methods": {"on_each_member's_sign": {"agree": 2, "disagree": 0}, "on_each_pair's_order": {"agree": 1, "disagree": 0}}, "HSE06-D3(BJ) against r²SCAN+rVV10": {"on_each_member's_sign": {"agree": 2, "disagree": 0}, "on_each_pair's_order": {"agree": 1, "disagree": 0}, "mean_difference": 0.13, "mean_absolute_difference_as_percent_of_the_mean_size": 16.9, "mean_absolute_difference_in_changes_between_members_as_percent_of_their_mean_size": 7.7}, "rev-vdW-DF2 against r²SCAN+rVV10": {"on_each_member's_sign": {"agree": 2, "disagree": 0}, "on_each_pair's_order": {"agree": 1, "disagree": 0}, "mean_difference": 0.01, "mean_absolute_difference_as_percent_of_the_mean_size": 1.3, "mean_absolute_difference_in_changes_between_members_as_percent_of_their_mean_size": 0.0}, "RPBE against r²SCAN+rVV10": {"on_each_member's_sign": {"agree": 2, "disagree": 0}, "on_each_pair's_order": {"agree": 1, "disagree": 0}, "mean_difference": 0.01, "mean_absolute_difference_as_percent_of_the_mean_size": 2.6, "mean_absolute_difference_in_changes_between_members_as_percent_of_their_mean_size": 15.4}}}, {"quantity": "the largest rise on the whole way from the reactants to the products, any desorption included, in eV", "methods_and_checks": ["Plane-wave PAW DFT on slabs in the DFT code, with no zero-point terms. A learned potential proposed the structures, r²SCAN+rVV10 converged them, and any other method is a single point on those. This sort of step missed our check against measurements. Against 3 measured activation energies of hydrides' and HCl's sticking on Si(001) and Ge(001), with zero-point terms added and the lowest of our mechanisms for each, r²SCAN+rVV10 was off by 0.33 eV on average (98% of their mean size), and too low in each. On the same structures the error was 0.26 eV (77%) in HSE06-D3(BJ), 0.21 eV (62%) in rev-vdW-DF2, 0.19 eV (57%) in RPBE. An apparent activation energy of sticking is only a rough measure of the saddle's energy from the gas. RPBE has no dispersion term, so can put a state that dispersion binds, as it does a large adsorbed molecule, far too high. The methods' agreement is therefore also counted without it."], "members": [{"member": "at neighbouring atoms of two dimers in one row (bare Ge and bare Sn)", "note": "Its own record lists a doubt. Its reaction energy is for the product in which AsH₂ goes to the Sn atom and H to the Ge atom, and its other values are for a path on which AsH₂ goes to the Ge atom and H to the Sn atom.", "r²SCAN+rVV10": 0.64, "HSE06-D3(BJ)": 0.76, "rev-vdW-DF2": 0.65, "RPBE": 0.67}, {"member": "at the two atoms of one dimer (bare Ge and bare Sn)", "note": "Its reaction energy is for the product in which AsH₂ goes to the Sn atom and H to the Ge atom, and its other values are for a path on which AsH₂ goes to the Ge atom and H to the Sn atom.", "r²SCAN+rVV10": 0.9, "HSE06-D3(BJ)": 1.04, "rev-vdW-DF2": 0.91, "RPBE": 0.89}], "agreement": {"margin": 0.03, "all methods but RPBE": {"on_each_member's_sign": {"agree": 2, "disagree": 0}, "on_each_pair's_order": {"agree": 1, "disagree": 0}}, "all methods": {"on_each_member's_sign": {"agree": 2, "disagree": 0}, "on_each_pair's_order": {"agree": 1, "disagree": 0}}, "HSE06-D3(BJ) against r²SCAN+rVV10": {"on_each_member's_sign": {"agree": 2, "disagree": 0}, "on_each_pair's_order": {"agree": 1, "disagree": 0}, "mean_difference": 0.13, "mean_absolute_difference_as_percent_of_the_mean_size": 16.9, "mean_absolute_difference_in_changes_between_members_as_percent_of_their_mean_size": 7.7}, "rev-vdW-DF2 against r²SCAN+rVV10": {"on_each_member's_sign": {"agree": 2, "disagree": 0}, "on_each_pair's_order": {"agree": 1, "disagree": 0}, "mean_difference": 0.01, "mean_absolute_difference_as_percent_of_the_mean_size": 1.3, "mean_absolute_difference_in_changes_between_members_as_percent_of_their_mean_size": 0.0}, "RPBE against r²SCAN+rVV10": {"on_each_member's_sign": {"agree": 2, "disagree": 0}, "on_each_pair's_order": {"agree": 1, "disagree": 0}, "mean_difference": 0.01, "mean_absolute_difference_as_percent_of_the_mean_size": 2.6, "mean_absolute_difference_in_changes_between_members_as_percent_of_their_mean_size": 15.4}}}, {"quantity": "the saddle's energy from the gas, in eV", "methods_and_checks": ["Plane-wave PAW DFT on slabs in the DFT code, with no zero-point terms. A learned potential proposed the structures, r²SCAN+rVV10 converged them, and any other method is a single point on those. This sort of step missed our check against measurements. Against 3 measured activation energies of hydrides' and HCl's sticking on Si(001) and Ge(001), with zero-point terms added and the lowest of our mechanisms for each, r²SCAN+rVV10 was off by 0.33 eV on average (98% of their mean size), and too low in each. On the same structures the error was 0.26 eV (77%) in HSE06-D3(BJ), 0.21 eV (62%) in rev-vdW-DF2, 0.19 eV (57%) in RPBE. An apparent activation energy of sticking is only a rough measure of the saddle's energy from the gas. RPBE has no dispersion term, so can put a state that dispersion binds, as it does a large adsorbed molecule, far too high. The methods' agreement is therefore also counted without it."], "members": [{"member": "at neighbouring atoms of two dimers in one row (bare Ge and bare Sn)", "note": "Its own record lists a doubt. Its reaction energy is for the product in which AsH₂ goes to the Sn atom and H to the Ge atom, and its other values are for a path on which AsH₂ goes to the Ge atom and H to the Sn atom.", "r²SCAN+rVV10": -0.23, "HSE06-D3(BJ)": -0.26, "rev-vdW-DF2": -0.01, "RPBE": 0.45}, {"member": "at the two atoms of one dimer (bare Ge and bare Sn)", "note": "Its reaction energy is for the product in which AsH₂ goes to the Sn atom and H to the Ge atom, and its other values are for a path on which AsH₂ goes to the Ge atom and H to the Sn atom.", "r²SCAN+rVV10": 0.03, "HSE06-D3(BJ)": 0.02, "rev-vdW-DF2": 0.25, "RPBE": 0.68}], "agreement": {"margin": 0.03, "all methods but RPBE": {"on_each_member's_sign": {"agree": 0, "disagree": 0, "too_close_to_tell": 2}, "on_each_pair's_order": {"agree": 1, "disagree": 0}}, "all methods": {"on_each_member's_sign": {"agree": 0, "disagree": 1, "too_close_to_tell": 1}, "on_each_pair's_order": {"agree": 1, "disagree": 0}}, "HSE06-D3(BJ) against r²SCAN+rVV10": {"on_each_member's_sign": {"agree": 1, "disagree": 0, "too_close_to_tell": 1}, "on_each_pair's_order": {"agree": 1, "disagree": 0}, "mean_difference": -0.02, "mean_absolute_difference_as_percent_of_the_mean_size": 15.4, "mean_absolute_difference_in_changes_between_members_as_percent_of_their_mean_size": 7.7}, "rev-vdW-DF2 against r²SCAN+rVV10": {"on_each_member's_sign": {"agree": 0, "disagree": 0, "too_close_to_tell": 2}, "on_each_pair's_order": {"agree": 1, "disagree": 0}, "mean_difference": 0.22, "mean_absolute_difference_as_percent_of_the_mean_size": 169.2, "mean_absolute_difference_in_changes_between_members_as_percent_of_their_mean_size": 0.0}, "RPBE against r²SCAN+rVV10": {"on_each_member's_sign": {"agree": 0, "disagree": 1, "too_close_to_tell": 1}, "on_each_pair's_order": {"agree": 1, "disagree": 0}, "mean_difference": 0.665, "mean_absolute_difference_as_percent_of_the_mean_size": 511.5, "mean_absolute_difference_in_changes_between_members_as_percent_of_their_mean_size": 11.5}}}, {"quantity": "the adsorption energy, in eV", "methods_and_checks": ["Plane-wave PAW DFT on slabs in the DFT code, with no zero-point terms. A learned potential proposed the structures, r²SCAN+rVV10 converged them, and any other method is a single point on those. This sort of step missed our check against measurements. Against 3 measured activation energies of hydrides' and HCl's sticking on Si(001) and Ge(001), with zero-point terms added and the lowest of our mechanisms for each, r²SCAN+rVV10 was off by 0.33 eV on average (98% of their mean size), and too low in each. On the same structures the error was 0.26 eV (77%) in HSE06-D3(BJ), 0.21 eV (62%) in rev-vdW-DF2, 0.19 eV (57%) in RPBE. An apparent activation energy of sticking is only a rough measure of the saddle's energy from the gas. RPBE has no dispersion term, so can put a state that dispersion binds, as it does a large adsorbed molecule, far too high. The methods' agreement is therefore also counted without it."], "members": [{"member": "at neighbouring atoms of two dimers in one row (bare Ge and bare Sn)", "note": "Its own record lists a doubt. Its reaction energy is for the product in which AsH₂ goes to the Sn atom and H to the Ge atom, and its other values are for a path on which AsH₂ goes to the Ge atom and H to the Sn atom.", "r²SCAN+rVV10": -0.87, "HSE06-D3(BJ)": -1.02, "rev-vdW-DF2": -0.66, "RPBE": -0.22}, {"member": "at the two atoms of one dimer (bare Ge and bare Sn)", "note": "Its reaction energy is for the product in which AsH₂ goes to the Sn atom and H to the Ge atom, and its other values are for a path on which AsH₂ goes to the Ge atom and H to the Sn atom.", "r²SCAN+rVV10": -0.87, "HSE06-D3(BJ)": -1.02, "rev-vdW-DF2": -0.65, "RPBE": -0.21}], "agreement": {"margin": 0.03, "all methods but RPBE": {"on_each_member's_sign": {"agree": 2, "disagree": 0}, "on_each_pair's_order": {"agree": 0, "disagree": 0, "too_close_to_tell": 1}}, "all methods": {"on_each_member's_sign": {"agree": 2, "disagree": 0}, "on_each_pair's_order": {"agree": 0, "disagree": 0, "too_close_to_tell": 1}}, "HSE06-D3(BJ) against r²SCAN+rVV10": {"on_each_member's_sign": {"agree": 2, "disagree": 0}, "on_each_pair's_order": {"agree": 0, "disagree": 0, "too_close_to_tell": 1}, "mean_difference": -0.15, "mean_absolute_difference_as_percent_of_the_mean_size": 17.2, "mean_absolute_difference_in_changes_between_members_as_percent_of_their_mean_size": null}, "rev-vdW-DF2 against r²SCAN+rVV10": {"on_each_member's_sign": {"agree": 2, "disagree": 0}, "on_each_pair's_order": {"agree": 0, "disagree": 0, "too_close_to_tell": 1}, "mean_difference": 0.215, "mean_absolute_difference_as_percent_of_the_mean_size": 24.7, "mean_absolute_difference_in_changes_between_members_as_percent_of_their_mean_size": null}, "RPBE against r²SCAN+rVV10": {"on_each_member's_sign": {"agree": 2, "disagree": 0}, "on_each_pair's_order": {"agree": 0, "disagree": 0, "too_close_to_tell": 1}, "mean_difference": 0.655, "mean_absolute_difference_as_percent_of_the_mean_size": 75.3, "mean_absolute_difference_in_changes_between_members_as_percent_of_their_mean_size": null}}}, {"quantity": "the reaction energy, in eV", "methods_and_checks": ["Plane-wave PAW DFT on slabs in the DFT code, with no zero-point terms. A learned potential proposed the structures, r²SCAN+rVV10 converged them, and any other method is a single point on those. This sort of step missed our check against measurements. Against 3 measured activation energies of hydrides' and HCl's sticking on Si(001) and Ge(001), with zero-point terms added and the lowest of our mechanisms for each, r²SCAN+rVV10 was off by 0.33 eV on average (98% of their mean size), and too low in each. On the same structures the error was 0.26 eV (77%) in HSE06-D3(BJ), 0.21 eV (62%) in rev-vdW-DF2, 0.19 eV (57%) in RPBE. An apparent activation energy of sticking is only a rough measure of the saddle's energy from the gas. RPBE has no dispersion term, so can put a state that dispersion binds, as it does a large adsorbed molecule, far too high. The methods' agreement is therefore also counted without it."], "members": [{"member": "at neighbouring atoms of two dimers in one row (bare Ge and bare Sn)", "note": "Its own record lists a doubt. Its reaction energy is for the product in which AsH₂ goes to the Sn atom and H to the Ge atom, and its other values are for a path on which AsH₂ goes to the Ge atom and H to the Sn atom.", "r²SCAN+rVV10": -1.24, "HSE06-D3(BJ)": -1.26, "rev-vdW-DF2": -0.94, "RPBE": -0.57}, {"member": "at the two atoms of one dimer (bare Ge and bare Sn)", "note": "Its reaction energy is for the product in which AsH₂ goes to the Sn atom and H to the Ge atom, and its other values are for a path on which AsH₂ goes to the Ge atom and H to the Sn atom.", "r²SCAN+rVV10": -1.53, "HSE06-D3(BJ)": -1.58, "rev-vdW-DF2": -1.16, "RPBE": -0.84}], "agreement": {"margin": 0.03, "all methods but RPBE": {"on_each_member's_sign": {"agree": 2, "disagree": 0}, "on_each_pair's_order": {"agree": 1, "disagree": 0}}, "all methods": {"on_each_member's_sign": {"agree": 2, "disagree": 0}, "on_each_pair's_order": {"agree": 1, "disagree": 0}}, "HSE06-D3(BJ) against r²SCAN+rVV10": {"on_each_member's_sign": {"agree": 2, "disagree": 0}, "on_each_pair's_order": {"agree": 1, "disagree": 0}, "mean_difference": -0.035, "mean_absolute_difference_as_percent_of_the_mean_size": 2.5, "mean_absolute_difference_in_changes_between_members_as_percent_of_their_mean_size": 10.3}, "rev-vdW-DF2 against r²SCAN+rVV10": {"on_each_member's_sign": {"agree": 2, "disagree": 0}, "on_each_pair's_order": {"agree": 1, "disagree": 0}, "mean_difference": 0.335, "mean_absolute_difference_as_percent_of_the_mean_size": 24.2, "mean_absolute_difference_in_changes_between_members_as_percent_of_their_mean_size": 24.1}, "RPBE against r²SCAN+rVV10": {"on_each_member's_sign": {"agree": 2, "disagree": 0}, "on_each_pair's_order": {"agree": 1, "disagree": 0}, "mean_difference": 0.68, "mean_absolute_difference_as_percent_of_the_mean_size": 49.1, "mean_absolute_difference_in_changes_between_members_as_percent_of_their_mean_size": 6.9}}}]}